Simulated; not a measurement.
{"material": "Si/Si₀.₂₈₁₂₅Ge₀.₇₁₈₇₅ on Si₀.₆₅₆₂₅Ge₀.₃₄₃₇₅(001)", "family": "junctions of silicon, germanium and tin", "design": {"substrate": "Si0.65625Ge0.34375", "face": "001", "first": "Si", "second": "Si0.28125Ge0.71875"}, "junction": "Si/Si₀.₂₈₁₂₅Ge₀.₇₁₈₇₅ on Si₀.₆₅₆₂₅Ge₀.₃₄₃₇₅(001)", "substrate": "Si0.65625Ge0.34375", "face": "001", "method": "VASP. Each layer is strained to the substrate's lattice and relaxed in r²SCAN+rVV10. Its band edges are HSE06's, plus the shift that spin–orbit coupling gives the valence edge in r²SCAN. A superlattice of the two, relaxed in r²SCAN, lines them up. An alloy's conduction edge is the centre of its lowest unfolded valley. Its valence edge comes from the centre of its cell's three top levels, split again by the standard three-band formula, with its parents' calculated splitting under this strain and the cell's own strength of spin–orbit coupling.", "check_against_measurements": {"summary": "Against 19 measured junctions on (001), the barrier for holes missed by 0.10 eV on average, which passed narrowly. Most were measured by only one laboratory each, 17 have pure silicon as one side, and only three differ in tin, by up to 10%. The four barriers for electrons all join silicon to alloys with at most 35% germanium, so those in germanium-rich or tin alloys are unchecked, as are junctions of germanium with its tin alloys, the (110) face and the gaps.", "properties": {"barrier for holes": {"bar": "met", "least_change_taken_as_resolved": "0.2 eV"}, "barrier for electrons": {"bar": "missed, with only four measured junctions against the six needed, though those were 0.05 eV off on average", "least_change_taken_as_resolved": "0.2 eV"}}}, "limits": "The atoms are at rest and the interfaces abrupt. Each layer is taken as coherent and uniform, whether or not it could be grown so. This method's gaps are mostly too small, by up to about 0.3 eV in cubic III–V compounds, 0.5 in cubic II–VI ones and 0.9 in ZnO, so it can close a narrow gap that is really open. Against the centre of the top levels in cells of 256 atoms, in r²SCAN without spin–orbit coupling, an alloy's valence edge was mostly within 0.04 eV, but up to 0.12 too low in alloys of very unlike anions, whose highest, partly localised level lay up to 0.18 above it. The small cell also mixes the valleys, so the conduction edge can lie 0.3 eV above the cell's lowest level, and is then uncertain by about 0.1.", "definition": "A barrier is the step in energy that a carrier meets in passing from the first layer into the second, as the mean of the superlattice's two interfaces. For electrons it is the second layer's conduction edge less the first's, and for holes the first layer's valence edge less the second's.", "barriers_eV": {"HSE06": {"electrons": 0.477, "holes": -0.503}, "HSE06 with spin–orbit coupling": {"electrons": 0.477, "holes": -0.577}}, "alignment_as_calculated": "of type II, with electrons in the first layer and holes in the second, whose edges lie 0.32 eV apart", "first_layer": {"material": "Si", "cell": "four atoms", "unstrained_a_by_Vegards_law_A": 5.432, "mean_strain_in_plane_percent": 1.38, "strain_along_growth_axis_percent": -1.06, "mean_tensile_stress_in_plane_GPa": 2.5, "mean_bond_lengths_A": {"Si–Si": 2.366}, "band_gap_eV": {"HSE06": 0.899, "HSE06 with spin–orbit coupling": 0.896}, "HSE06_valleys_above_conduction_edge_eV": {"Δ": [0.23, 0.23, 0.0], "X": [0.37, 0.37, 0.17], "L": [1.13, 1.13, 1.13, 1.13], "Γ": [2.24]}, "r2SCAN_splitting_of_top_two_valence_bands_eV": 0.164, "structure_before_relaxing": {"cell_A": [[3.894, 0.0, 0.0], [0.0, 3.894, 0.0], [0.0, 0.0, 5.362]], "symbols": ["Si", "Si", "Si", "Si"], "positions_A": [[0.0, 0.0, 0.67], [1.947, 0.0, 2.011], [1.947, 1.947, 3.352], [0.0, 1.947, 4.692]]}, "structure_after_relaxing": {"cell_A": [[3.894, 0.0, 0.0], [0.0, 3.894, 0.0], [0.0, 0.0, 5.374]], "symbols": ["Si", "Si", "Si", "Si"], "positions_A": [[-0.0, 0.0, 0.672], [1.947, -0.0, 2.015], [1.947, 1.947, 3.359], [0.0, 1.947, 4.702]]}}, "second_layer": {"material": "Si0.28125Ge0.71875", "cell": "one special quasirandom structure of 32 atoms", "unstrained_a_by_Vegards_law_A": 5.589, "mean_strain_in_plane_percent": -1.47, "strain_along_growth_axis_percent": 0.88, "mean_tensile_stress_in_plane_GPa": -2.2, "mean_bond_lengths_A": {"Ge–Ge": 2.426, "Si–Ge": 2.386, "Si–Si": 2.353}, "band_gap_eV": {"HSE06": 0.872, "HSE06 with spin–orbit coupling": 0.796}, "HSE06_valleys_above_conduction_edge_eV": {"Δ": [0.0, 0.0, 0.19], "X": [0.15, 0.11, 0.29], "L": [0.28, 0.29, 0.26, 0.27], "Γ": [1.05]}, "splitting_of_top_two_valence_bands_from_its_parents_under_this_strain_eV": 0.095, "small_cells_own_highest_level_above_the_valence_edge_eV": -0.004, "structure_before_relaxing": {"cell_A": [[7.788, 0.0, 0.0], [0.0, 7.788, 0.0], [0.0, 0.0, 11.334]], "symbols": ["Si", "Si", "Si", "Ge", "Ge", "Si", "Ge", "Ge", "Ge", "Ge", "Ge", "Si", "Ge", "Ge", "Ge", "Si", "Ge", "Si", "Ge", "Ge", "Ge", "Ge", "Ge", "Ge", "Si", "Ge", "Ge", "Ge", "Ge", "Ge", "Ge", "Si"], "positions_A": [[0.0, 0.0, 0.708], [1.947, 0.0, 2.125], [1.947, 1.947, 3.542], [0.0, 1.947, 4.959], [0.0, 0.0, 6.376], [1.947, 0.0, 7.792], [1.947, 1.947, 9.209], [0.0, 1.947, 10.626], [0.0, 3.894, 0.708], [1.947, 3.894, 2.125], [1.947, 5.841, 3.542], [0.0, 5.841, 4.959], [0.0, 3.894, 6.376], [1.947, 3.894, 7.792], [1.947, 5.841, 9.209], [0.0, 5.841, 10.626], [3.894, 0.0, 0.708], [5.841, 0.0, 2.125], [5.841, 1.947, 3.542], [3.894, 1.947, 4.959], [3.894, 0.0, 6.376], [5.841, 0.0, 7.792], [5.841, 1.947, 9.209], [3.894, 1.947, 10.626], [3.894, 3.894, 0.708], [5.841, 3.894, 2.125], [5.841, 5.841, 3.542], [3.894, 5.841, 4.959], [3.894, 3.894, 6.376], [5.841, 3.894, 7.792], [5.841, 5.841, 9.209], [3.894, 5.841, 10.626]]}, "structure_after_relaxing": {"cell_A": [[7.788, 0.0, 0.0], [0.0, 7.788, 0.0], [0.0, 0.0, 11.276]], "symbols": ["Si", "Si", "Si", "Ge", "Ge", "Si", "Ge", "Ge", "Ge", "Ge", "Ge", "Si", "Ge", "Ge", "Ge", "Si", "Ge", "Si", "Ge", "Ge", "Ge", "Ge", "Ge", "Ge", "Si", "Ge", "Ge", "Ge", "Ge", "Ge", "Ge", "Si"], "positions_A": [[0.004, -0.023, 0.732], [1.92, 0.012, 2.11], [1.946, 1.922, 3.48], [0.029, 1.939, 4.899], [0.03, -0.027, 6.343], [1.947, -0.012, 7.764], [1.942, 1.916, 9.15], [0.004, 1.909, 10.599], [0.009, 3.916, 0.682], [1.969, 3.88, 2.11], [1.921, 5.867, 3.514], [0.005, 5.849, 4.923], [0.004, 3.92, 6.308], [1.938, 3.906, 7.764], [1.947, 5.873, 9.201], [0.009, 5.876, 10.602], [3.891, -0.028, 0.739], [5.868, -0.012, 2.088], [5.842, 1.917, 3.483], [3.864, 1.93, 4.899], [3.863, -0.0, 6.366], [5.841, -0.008, 7.758], [5.846, 1.943, 9.172], [3.889, 1.962, 10.598], [3.884, 3.921, 0.689], [5.819, 3.907, 2.086], [5.869, 5.873, 3.519], [3.891, 5.857, 4.923], [3.89, 3.893, 6.331], [5.85, 3.903, 7.758], [5.841, 5.846, 9.224], [3.885, 5.83, 10.602]]}}, "superlattice_before_relaxing": {"cell_A": [[7.788, 0.0, 0.0], [0.0, 7.788, 0.0], [0.0, 0.0, 33.036]], "symbols": ["Si", "Si", "Si", "Si", "Si", "Si", "Si", "Si", "Si", "Si", "Si", "Si", "Si", "Si", "Si", "Si", "Si", "Si", "Si", "Si", "Si", "Si", "Si", "Si", "Si", "Si", "Si", "Si", "Si", "Si", "Si", "Si", "Si", "Si", "Si", "Si", "Si", "Si", "Si", "Si", "Si", "Si", "Si", "Si", "Si", "Si", "Si", "Si", "Si", "Si", "Si", "Ge", "Ge", "Si", "Ge", "Ge", "Ge", "Ge", "Ge", "Si", "Ge", "Ge", "Ge", "Si", "Ge", "Si", "Ge", "Ge", "Ge", "Ge", "Ge", "Ge", "Si", "Ge", "Ge", "Ge", "Ge", "Ge", "Ge", "Si", "Si", "Si", "Si", "Ge", "Ge", "Ge", "Ge", "Si", "Ge", "Si", "Ge", "Ge", "Si", "Ge", "Ge", "Ge"], "positions_A": [[0.0, 0.0, 0.672], [1.947, 0.0, 2.015], [1.947, 1.947, 3.359], [0.0, 1.947, 4.702], [0.0, 0.0, 6.046], [1.947, 0.0, 7.39], [1.947, 1.947, 8.733], [0.0, 1.947, 10.077], [0.0, 0.0, 11.42], [1.947, 0.0, 12.764], [1.947, 1.947, 14.107], [0.0, 1.947, 15.451], [0.0, 3.894, 0.672], [1.947, 3.894, 2.015], [1.947, 5.841, 3.359], [0.0, 5.841, 4.702], [0.0, 3.894, 6.046], [1.947, 3.894, 7.39], [1.947, 5.841, 8.733], [0.0, 5.841, 10.077], [0.0, 3.894, 11.42], [1.947, 3.894, 12.764], [1.947, 5.841, 14.107], [0.0, 5.841, 15.451], [3.894, 0.0, 0.672], [5.841, 0.0, 2.015], [5.841, 1.947, 3.359], [3.894, 1.947, 4.702], [3.894, 0.0, 6.046], [5.841, 0.0, 7.39], [5.841, 1.947, 8.733], [3.894, 1.947, 10.077], [3.894, 0.0, 11.42], [5.841, 0.0, 12.764], [5.841, 1.947, 14.107], [3.894, 1.947, 15.451], [3.894, 3.894, 0.672], [5.841, 3.894, 2.015], [5.841, 5.841, 3.359], [3.894, 5.841, 4.702], [3.894, 3.894, 6.046], [5.841, 3.894, 7.39], [5.841, 5.841, 8.733], [3.894, 5.841, 10.077], [3.894, 3.894, 11.42], [5.841, 3.894, 12.764], [5.841, 5.841, 14.107], [3.894, 5.841, 15.451], [0.004, 7.765, 16.855], [1.92, 0.012, 18.232], [1.946, 1.922, 19.602], [0.029, 1.939, 21.022], [0.03, 7.761, 22.465], [1.947, 7.776, 23.886], [1.942, 1.916, 25.273], [0.004, 1.909, 26.721], [0.009, 3.916, 16.804], [1.969, 3.88, 18.232], [1.921, 5.867, 19.637], [0.005, 5.849, 21.045], [0.004, 3.92, 22.43], [1.938, 3.906, 23.886], [1.947, 5.873, 25.323], [0.009, 5.876, 26.725], [3.891, 7.76, 16.861], [5.868, 7.776, 18.211], [5.842, 1.917, 19.606], [3.864, 1.93, 21.021], [3.863, 7.788, 22.488], [5.841, 7.78, 23.88], [5.846, 1.943, 25.295], [3.889, 1.962, 26.721], [3.884, 3.921, 16.812], [5.819, 3.907, 18.208], [5.869, 5.873, 19.642], [3.891, 5.857, 21.045], [3.89, 3.893, 22.454], [5.85, 3.903, 23.881], [5.841, 5.846, 25.347], [3.885, 5.83, 26.725], [0.004, 7.765, 28.131], [1.92, 0.012, 29.508], [1.946, 1.922, 30.878], [0.029, 1.939, 32.297], [0.009, 3.916, 28.08], [1.969, 3.88, 29.508], [1.921, 5.867, 30.913], [0.005, 5.849, 32.321], [3.891, 7.76, 28.137], [5.868, 7.776, 29.487], [5.842, 1.917, 30.882], [3.864, 1.93, 32.297], [3.884, 3.921, 28.088], [5.819, 3.907, 29.484], [5.869, 5.873, 30.918], [3.891, 5.857, 32.321]]}, "superlattice_after_relaxing": {"cell_A": [[7.788, 0.0, 0.0], [0.0, 7.788, 0.0], [0.0, 0.0, 33.036]], "symbols": ["Si", "Si", "Si", "Si", "Si", "Si", "Si", "Si", "Si", "Si", "Si", "Si", "Si", "Si", "Si", "Si", "Si", "Si", "Si", "Si", "Si", "Si", "Si", "Si", "Si", "Si", "Si", "Si", "Si", "Si", "Si", "Si", "Si", "Si", "Si", "Si", "Si", "Si", "Si", "Si", "Si", "Si", "Si", "Si", "Si", "Si", "Si", "Si", "Si", "Si", "Si", "Ge", "Ge", "Si", "Ge", "Ge", "Ge", "Ge", "Ge", "Si", "Ge", "Ge", "Ge", "Si", "Ge", "Si", "Ge", "Ge", "Ge", "Ge", "Ge", "Ge", "Si", "Ge", "Ge", "Ge", "Ge", "Ge", "Ge", "Si", "Si", "Si", "Si", "Ge", "Ge", "Ge", "Ge", "Si", "Ge", "Si", "Ge", "Ge", "Si", "Ge", "Ge", "Ge"], "positions_A": [[0.003, -0.018, 0.665], [1.94, -0.002, 2.023], [1.941, 1.949, 3.358], [-0.0, 1.949, 4.706], [-0.001, -0.001, 6.044], [1.948, -0.0, 7.387], [1.947, 1.948, 8.731], [-0.001, 1.947, 10.076], [-0.001, 0.0, 11.421], [1.954, 0.001, 12.755], [1.95, 1.942, 14.105], [-0.001, 1.914, 15.438], [0.004, 3.911, 0.658], [1.945, 3.896, 2.011], [1.947, 5.838, 3.362], [-0.003, 5.838, 4.7], [-0.001, 3.895, 6.047], [1.947, 3.894, 7.387], [1.947, 5.84, 8.731], [-0.0, 5.842, 10.075], [-0.001, 3.894, 11.419], [1.942, 3.894, 12.766], [1.948, 5.848, 14.104], [0.006, 5.876, 15.449], [3.891, 0.008, 0.699], [5.848, 0.004, 2.015], [5.847, 1.95, 3.357], [3.894, 1.948, 4.695], [3.895, 0.001, 6.041], [5.84, 0.0, 7.388], [5.841, 1.948, 8.732], [3.895, 1.951, 10.075], [3.895, -0.0, 11.409], [5.834, -0.002, 12.758], [5.838, 1.941, 14.104], [3.895, 1.963, 15.451], [3.89, 3.885, 0.67], [5.843, 3.889, 2.002], [5.841, 5.838, 3.35], [3.896, 5.84, 4.7], [3.895, 3.893, 6.043], [5.841, 3.894, 7.388], [5.841, 5.84, 8.731], [3.894, 5.838, 10.074], [3.895, 3.895, 11.426], [5.846, 3.896, 12.77], [5.841, 5.848, 14.113], [3.888, 5.827, 15.451], [0.005, 7.795, 16.83], [1.918, 0.023, 18.215], [1.945, 1.921, 19.598], [0.031, 1.938, 21.02], [0.032, 7.757, 22.462], [1.946, 7.772, 23.887], [1.943, 1.915, 25.274], [0.007, 1.907, 26.731], [0.002, 3.889, 16.785], [1.968, 3.87, 18.213], [1.919, 5.868, 19.611], [0.006, 5.85, 21.03], [0.004, 3.924, 22.425], [1.938, 3.909, 23.887], [1.947, 5.874, 25.33], [0.01, 5.878, 26.735], [3.89, 7.788, 16.841], [5.87, 7.786, 18.193], [5.842, 1.914, 19.605], [3.863, 1.929, 21.019], [3.863, 7.784, 22.485], [5.841, 7.777, 23.883], [5.846, 1.943, 25.301], [3.888, 1.961, 26.73], [3.891, 3.895, 16.798], [5.82, 3.898, 18.202], [5.871, 5.876, 19.621], [3.89, 5.857, 21.028], [3.891, 3.896, 22.449], [5.85, 3.905, 23.883], [5.841, 5.846, 25.356], [3.883, 5.83, 26.735], [0.005, 7.763, 28.145], [1.919, 0.011, 29.525], [1.946, 1.92, 30.893], [0.026, 1.945, 32.312], [0.012, 3.918, 28.09], [1.97, 3.882, 29.525], [1.921, 5.868, 30.937], [0.0, 5.842, 32.35], [3.89, 7.759, 28.151], [5.87, 7.774, 29.502], [5.841, 1.922, 30.887], [3.867, 1.932, 32.314], [3.881, 3.922, 28.096], [5.817, 3.909, 29.488], [5.868, 5.866, 30.932], [3.895, 5.855, 32.354]]}, "run_times": ["r²SCAN+rVV10 relaxation of a strained layer in VASP, 2 runs (4 to 32 atoms): 59 to 2,116 s each on 16 vCPUs (AMD EPYC).", "r²SCAN and HSE06 levels of a strained layer in VASP, 2 runs (4 to 32 atoms): 20 to 2,783 s each on 16 vCPUs (Intel Xeon).", "r²SCAN levels of a strained layer, without and with spin–orbit coupling, in VASP, 2 runs (4 to 32 atoms): 27 to 1,086 s each on 16 vCPUs (AMD EPYC, Intel Xeon).", "r²SCAN relaxation of the superlattice in VASP (96 atoms): 3,885 s on 60 vCPUs (AMD EPYC)."]}